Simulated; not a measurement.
{"formula": "Sr5In2P6", "space_group": "Pbam", "property": "electronic permittivity and Born charges", "method": {"name": "HSE06 perturbation theory, with the ions held, on the structure from r²SCAN+rVV10", "program": "dft", "known_error": "In our tests of HSE06 on 19 crystals without moments, the electronic permittivity was typically 2% from the measured one, and at worst 35% too low."}, "notes": ["The structure's stability wasn't tested in HSE06."], "caution": "Some of these results are doubtful; see the notes after them.", "values": {"electronic_permittivity": null, "refractive_index": null, "principal_refractive_indices": null, "birefringence": null, "reflectance_below_the_gap": null, "electronic_polarisability_Å3_per_formula_unit": null, "electronic_permittivity_tensor": null, "born_charges_e": null}, "structure": {"cell": {"a": 11.792, "b": 13.554, "c": 4.27}, "sites": [["Sr", "2a", 0, 0, 0], ["Sr", "4g", 0.0846, 0.2558, 0], ["Sr", "4g", 0.1776, 0.5131, 0], ["In", "4h", 0.1727, 0.7152, 0.5], ["P", "4g", 0.1617, 0.8202, 0], ["P", "4h", 0.0157, 0.4174, 0.5], ["P", "4h", 0.1546, 0.1015, 0.5]], "relaxed_in": "r²SCAN+rVV10", "starting_structure": "a guess, made by putting other elements into another crystal's structure, and relaxing or resizing it with learned potentials"}, "ground_state": {"method": "r²SCAN+rVV10", "program": "dft", "energy_above_hull_meV_per_atom": 0, "magnetic_order": "none"}, "notes_on_the_results": {"notes": ["The numbers that follow are only as calculated, and are too unsure to count as results. The response to a field didn't converge with the k-points of our usual mesh, and no finer one was run.", "Electronic permittivity ε∞, with the ions held: 7.55 along a, 8.16 along b and 7.81 along c, with a mean of 7.84. Well below the gap and above the vibrations, the mean gives a refractive index of 2.800, and the birefringence is 0.109.", "Born charges in e, as means over directions, with their range over an element's sites: Sr +2.26 to +2.72, In +2.29, P −3.14 to −2.26.", "Where the gap without exact exchange is narrow or closed, as it is here, HSE06's electronic permittivity can be far off.", "The remaining notes are on the crystal's structure and ground state.", "At its size, the gap in r²SCAN+rVV10 is typically 20 to 40% too narrow, by our tests, and can be under half the real one."]}, "run_times": {"this_property": ["HSE06 single point (26 atoms, 12 k-points): 44 s on 16 vCPUs (Intel Xeon).", "HSE06 DFPT permittivity and Born charges with their ground state (26 atoms, 12 k-points): 32 min on 32 vCPUs (Intel Xeon).", "Together these used 17 vCPU-hours."]}}